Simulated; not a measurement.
{"formula": "C11H22INO2", "space_group": "P2_1", "property": "effective masses", "method": {"name": "r²SCAN+rVV10 without spin–orbit coupling or phonons, as the bare bands' conductivity masses, averaged over each edge's carriers at 300 K", "program": "The DFT code and BoltzTraP2 26.3.1"}, "notes": ["A carrier's mass is the harmonic mean over directions.", "The distance to the next band is the least at one k-point, among the states within 0.1 eV of the edge.", "Spin–orbit coupling on its heavy atoms can change the masses markedly.", "Values are capped at 50 mₑ. A heavier mass is only rough, and the interpolation's noise can make it far too light.", "Coordinates of k are in the reciprocal axes of the conventional cell.", "The remaining notes are on the crystal's structure and ground state.", "In a crystal of molecules, the gap in r²SCAN+rVV10 was typically 35 to 45% narrower than by G₀W₀ in our tests.", "With spin–orbit coupling a gap in r²SCAN+rVV10 is usually too narrow, so it needn't be nearer the real one than the gap without."], "caution": "Some of these results are doubtful; see the notes after them.", "structure": {"cell": {"a": 8.092, "b": 10.51, "c": 7.991, "beta": 109.38}, "sites": [["C", "2a", 0.0104, -0.0014, 0.3383], ["C", "2a", 0.0497, 0.6247, 0.6055], ["C", "2a", 0.0539, 0.5, 0.8659], ["C", "2a", 0.1146, 0.6357, 0.9195], ["C", "2a", 0.1767, 0.8233, 0.7548], ["C", "2a", 0.1899, 0.1406, 0.8363], ["C", "2a", 0.2487, 0.6503, 0.104], ["C", "2a", 0.3258, 0.1218, 0.0191], ["C", "2a", 0.3607, 0.632, 0.7947], ["C", "2a", 0.4342, 0.6061, 0.1193], ["C", "2a", 0.4918, 0.6656, 0.9743], ["H", "2a", 0.0026, 0.6974, 0.9093], ["H", "2a", 0.0491, 0.9731, 0.0814], ["H", "2a", 0.0585, 0.1921, 0.4404], ["H", "2a", 0.0446, 0.418, 0.6122], ["H", "2a", 0.0429, 0.8558, 0.7315], ["H", "2a", 0.0587, 0.1159, 0.8354], ["H", "2a", 0.115, 0.6158, 0.5067], ["H", "2a", 0.1531, 0.9924, 0.3922], ["H", "2a", 0.1627, 0.4344, 0.9205], ["H", "2a", 0.1873, 0.2393, 0.7925], ["H", "2a", 0.2188, 0.8475, 0.6426], ["H", "2a", 0.2044, 0.589, 0.1926], ["H", "2a", 0.2186, 0.0814, 0.7371], ["H", "2a", 0.2656, 0.8645, 0.8752], ["H", "2a", 0.2898, 0.1759, 0.1191], ["H", "2a", 0.3481, 0.7946, 0.2621], ["H", "2a", 0.3317, 0.0217, 0.0588], ["H", "2a", 0.3495, 0.529, 0.7773], ["H", "2a", 0.3986, 0.6716, 0.6863], ["H", "2a", 0.4256, 0.4341, 0.2093], ["H", "2a", 0.4797, 0.1383, 0.7503], ["H", "2a", 0.4967, 0.7688, 0.994], ["O", "2a", 0.2493, 0.7801, 0.1536], ["O", "2a", 0.4443, 0.472, 0.1049], ["N", "2a", 0.1795, 0.6821, 0.7709], ["I", "2a", 0.3746, 0.3514, 0.4739]], "relaxed_in": "r²SCAN+rVV10", "starting_structure": "a measured one from the Crystallography Open Database"}, "values": {"electron_mass_mₑ": 1.4, "electron_masses_by_direction_mₑ": {"at 8° from the normal to the bc plane": 1.1, "along b": 1.2, "at 8° from c": 2.3}, "electron_density_of_states_mass_mₑ": 1.4, "effective_density_of_conduction_states_at_300_K_per_cm3": 4.2e+19, "conduction_bottom_at": "Γ", "distance_to_the_next_conduction_band_eV": 0.28, "hole_mass_mₑ": 8.9, "hole_masses_by_direction_mₑ": {"along b": 3.3, "at 6° from the normal to the bc plane": 41, "at 6° from c": "over 50"}, "hole_density_of_states_mass_mₑ": 9.8, "effective_density_of_valence_states_at_300_K_per_cm3": 7.7e+20, "valence_top_at": "zone-boundary point k = (0, 0, 0.5)", "distance_to_the_next_valence_band_eV": 0.0}, "ground_state": {"method": "r²SCAN+rVV10", "program": "dft", "energy_above_hull_meV_per_atom": 117, "magnetic_order": "none"}, "notes_on_the_results": {"notes": ["The valence band comes within 0.02 eV of its top at Γ too.", "Holes, whose edge lies at the zone-boundary point k = (0, 0, 0.5): 3.28 mₑ along b, 41.2 at 6° from the normal to the bc plane and 140 at 6° from c, with a harmonic mean of 8.93. Their band comes within 0.02 eV of that edge at Γ, where the gap counts as direct. Their density-of-states mass, with all bands and valleys, is 9.81 mₑ. At the edge's own wavevector, the next band lies 0.20 eV lower. Among the states within 0.1 eV of the edge, that vertical distance falls to zero.", "The remaining notes are on the crystal's structure and ground state.", "Its volume ends 6% smaller than in the measured structure from which it began. The calculation leaves out thermal and zero-point expansion."], "on_the_method": {"known_error": "We have no test on crystals of molecules or on bands as narrow as its holes', whose masses depend strongly on the functional, and whose real carriers often hop as small polarons."}}, "run_times": {"this_property": ["r²SCAN+rVV10 single point with band energies, 6 runs (74 atoms, 16 k-points): from 16 s (bands at 1 k-point) to 3.8 min (bands at 320 k-points) on 16 vCPUs, summing to 11 min.", "BoltzTraP2, band interpolation and Boltzmann transport (74 atoms, 8 bands, 462 irreducible k-points): 6 s on 4 vCPUs (AMD EPYC).", "Together these used 2.8 vCPU-hours."]}}